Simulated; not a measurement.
{"reaction": "ZrCl3(OMe) → ZrCl2(OMe) + Cl", "what": "Loss of Cl from trichloro(methoxo)zirconium as a radical, in the gas", "ligands": {"OMe": "methoxo"}, "about": "Each species is calculated as one uncharged molecule in vacuum, in its lowest form found, whatever its form in a real solid, liquid or vapour. Molecules are chosen to fill series, and some have never been made.", "series": ["Loss of Cl from MCl3(OMe) as a radical, in the gas", "Loss of Cl from ZrCl3Z as a radical, in the gas", "Loss of Cl from ZrClₙ(OMe)₄₋ₙ as a radical, in the gas"], "method": {"program": "The DFT code, in Gaussian basis sets, with all electrons and scalar relativity (X2C).", "structures": "Shapes, conformers and spins were searched with the learned potential OrbMol-v2. The lowest few of each spin were then relaxed in PBE0-D3(BJ), which also gave the harmonic vibrations. That used x2c-TZVPPall on C and H, and the energies' basis on other atoms.", "energies": "Single points on those structures, each with a search for lower electronic states, in x2c-TZVPPall (quadruple zeta from K on) with added diffuse functions, and with no counterpoise correction. Open shells are unrestricted, and so is a singlet where that lowers it. Each species has the spin that is lowest in ωB97M-V, which is the main method. ωB97M(2) is a double hybrid. Its second-order term can fail badly for a partly filled d shell, above all in the first row.", "CCSD(T)": "On restricted Hartree–Fock orbitals, in x2c-TZVPPall, plus MP2's change on going to x2c-QZVPPall with added diffuse functions. Hf to Hg instead have cc-pwCVTZ-PP and cc-pwCVQZ-PP, with core potentials. The valence is correlated, with any shells just under it, and the rest is frozen. It isn't extrapolated to a complete basis.", "thermal_terms": "An ideal gas at 1 bar, of rigid rotors with PBE0-D3(BJ)'s unscaled harmonic vibrations. The entropy of modes under about 100 cm⁻¹ is damped by Grimme's formula. Only one conformer counts, so entropies and free energies of floppy molecules are rough. All the methods share these terms, and the spin–orbit shift.", "charges_and_bond_orders": "Intrinsic charges and spin populations come from the DFT code's own form of intrinsic atomic orbitals, and bond orders are Wiberg–Mayer indices in similar orbitals.", "spin_orbit_coupling": "Its shift is that of self-consistent two-component PBE0, in a triple-zeta basis with spin–orbit core potentials on heavy atoms. A light degenerate radical has its first-order lowering instead, and a free F, Cl or Br atom has its hydride's shift plus that lowering (an atom's from the DFT code's built-in PBE atom)."}, "check_against_measurements": "This reaction counts as unchecked, as the check had too few cases like it. On 30 measured transition metals' bond enthalpies (nearly all to F, Cl or methyl, and none of them to Zr or Hf), ωB97M-V is off by a mean of 18 kJ/mol (4.8%), and passes the marks that were set beforehand.", "check_of_the_search": "Of 139 random reactions that were searched again, with 2.5 times the effort and other random starts, 0 of 263 species and 2 of 32 saddles came out over 4 kJ/mol lower. The largest fall in a barrier was 41 kJ/mol (13%). The reaction enthalpies moved by a mean of 0.1 kJ/mol (0.04%). That leaves out 1 whose repeat hadn't ended.", "products_less_reactants": {"enthalpy_at_298_K_kJ_per_mol": {"ωB97M-V": 484.7, "PBE0-D3(BJ)": 482.5, "r²SCAN-D4": 488.9, "ωB97M(2)": 483.2, "CCSD(T)": 479.5}, "agreement": "The 5 values agree on its sign. They span 9 kJ/mol, or 2% of ωB97M-V's.", "its_parts_kJ_per_mol": {"ωB97M-V electronic energy": 490.8, "spin–orbit shift": -3.7, "PBE0-D3(BJ) zero-point energy": -4.7, "heating to 298 K": 2.3}, "PBE0-D3(BJ)_entropy_at_298_K_J_per_mol_K": 149, "ωB97M-V_Gibbs_energy_at_1_bar_kJ_per_mol": {"298 K": 440, "500 K": 410, "700 K": 379}, "D3(BJ)_dispersion's_part_of_PBE0's_value_kJ_per_mol": 7.7}, "the_broken_bond_in_PBE0-D3(BJ)": {"ligand": "Cl", "distances_Å": {"Zr–Cl": 2.343}, "bond_order": 0.98, "relaxed_force_constant_N_per_m": 230, "ligand's_intrinsic_charge_e": -0.38, "ligand's_Bader_charge_e": -0.63, "electronic_energy_to_part_the_unrelaxed_fragments_kJ_per_mol": 514, "their_relaxation_afterwards_kJ_per_mol": {"the rest": -26, "the ligand": 0}}, "ceilings_on_the_rate": {"method": "A rough ceiling, as no path was searched: the equilibrium constant, times the rate at which the two products would rejoin if every collision of hard spheres 5 Å across did so, and at most kT/h. A barrier to rejoining, a change of spin or the need to line up makes the real rate lower, perhaps by powers of ten. It's the forward rate alone, in the high-pressure limit, so a small molecule at a reactor's pressure can be far slower, and a surface far faster. The rates aren't checked against measurements, and an error of 10 kJ/mol changes one 8-fold at 300 °C. The methods share their entropies, whose error can be tenfold too, and isn't in the spread.", "200 °C": {"log10_of_the_rate_per_s": {"ωB97M-V": -35.8, "PBE0-D3(BJ)": -35.6, "r²SCAN-D4": -36.3, "ωB97M(2)": -35.7, "CCSD(T)": -35.3}, "spread_across_methods_in_powers_of_ten": 1.0, "in_ωB97M-V": {"set_by": "the products' parting", "ΔH_kJ_per_mol": 485, "log10_of_the_prefactor_of_exp(−ΔH/RT)_per_s": 17.7}}, "300 °C": {"log10_of_the_rate_per_s": {"ωB97M-V": -26.5, "PBE0-D3(BJ)": -26.3, "r²SCAN-D4": -26.9, "ωB97M(2)": -26.4, "CCSD(T)": -26.0}, "spread_across_methods_in_powers_of_ten": 0.9, "in_ωB97M-V": {"set_by": "the products' parting", "ΔH_kJ_per_mol": 484, "log10_of_the_prefactor_of_exp(−ΔH/RT)_per_s": 17.6}}, "400 °C": {"log10_of_the_rate_per_s": {"ωB97M-V": -20.0, "PBE0-D3(BJ)": -19.8, "r²SCAN-D4": -20.3, "ωB97M(2)": -19.9, "CCSD(T)": -19.6}, "spread_across_methods_in_powers_of_ten": 0.7, "in_ωB97M-V": {"set_by": "the products' parting", "ΔH_kJ_per_mol": 484, "log10_of_the_prefactor_of_exp(−ΔH/RT)_per_s": 17.6}}}, "species": [{"species": "ZrCl3(OMe)", "name": "trichloro(methoxo)zirconium", "formula": "CH3Cl3OZr", "spin": "singlet", "starts_relaxed": {"by the learned potential": 16, "by DFT, until clearly higher": 1}, "in_PBE0-D3(BJ)": {"bonds_to_the_centre": [{"ligand": "Cl", "count": 3, "distances_Å": {"Zr–Cl": 2.343}, "bond_order": 0.98, "relaxed_force_constant_N_per_m": 230, "ligand's_intrinsic_charge_e": -0.38}, {"ligand": "OMe", "count": 1, "distances_Å": {"Zr–O": 1.863}, "bond_order": 1.17, "relaxed_force_constant_N_per_m": 469, "ligand's_intrinsic_charge_e": -0.24}], "angles_degrees": {"Cl–Zr–Cl": [111], "Cl–Zr–O": [108]}, "centre's_charge_e": {"intrinsic": 1.37, "Bader": 2.45}, "dipole_moment_D": 3.45, "highest_filled_level_eV": -9.17, "orbital_gap_eV": 7.32, "zero_point_energy_kJ_per_mol": 119.1, "entropy_at_298_K_J_per_mol_K": 412, "strongest_harmonic_infrared_bands_[cm⁻¹,km/mol]": [[414, 260], [554, 58], [1213, 509], [3040, 59], [3122, 29]], "atoms_Å": "Zr 0.000 0.000 0.000; Cl -1.062 0.653 -1.984; Cl -0.245 1.645 1.650; Cl 2.266 -0.454 -0.385; C -1.420 -2.735 1.067; O -0.811 -1.563 0.610; H -1.710 -2.616 2.112; H -0.723 -3.571 0.980; H -2.309 -2.945 0.469"}}, {"species": "ZrCl2(OMe)", "name": "dichloro(methoxo)zirconium", "formula": "CH3Cl2OZr", "spin": "doublet", "⟨S²⟩_in_ωB97M-V": 0.751, "starts_relaxed": {"by the learned potential": 24, "by DFT, until clearly higher": 5}, "in_PBE0-D3(BJ)": {"bonds_to_the_centre": [{"ligand": "Cl", "count": 2, "distances_Å": {"Zr–Cl": 2.356}, "bond_order": 0.94, "relaxed_force_constant_N_per_m": 215, "ligand's_intrinsic_charge_e": -0.42}, {"ligand": "OMe", "count": 1, "distances_Å": {"Zr–O": 1.877}, "bond_order": 1.15, "relaxed_force_constant_N_per_m": 439, "ligand's_intrinsic_charge_e": -0.28}], "angles_degrees": {"Cl–Zr–Cl": [124], "Cl–Zr–O": [118]}, "centre's_charge_e": {"intrinsic": 1.12, "Bader": 1.96}, "centre's_intrinsic_spin_population": 1.05, "dipole_moment_D": 3.39, "highest_filled_level_eV": -5.58, "orbital_gap_eV": 3.58, "zero_point_energy_kJ_per_mol": 114.4, "entropy_at_298_K_J_per_mol_K": 395, "strongest_harmonic_infrared_bands_[cm⁻¹,km/mol]": [[410, 132], [540, 66], [1209, 476], [3035, 70], [3114, 37]], "atoms_Å": "Zr 0.000 0.000 0.000; Cl -1.396 -1.832 0.499; Cl -0.763 2.213 -0.266; C 3.206 -0.571 -0.342; O 1.838 -0.326 -0.200; H 3.780 0.267 0.060; H 3.453 -0.695 -1.398; H 3.481 -1.482 0.195"}}, {"species": "Cl", "name": "chlorine atom", "formula": "Cl", "smiles": "[Cl]", "spin": "doublet", "⟨S²⟩_in_ωB97M-V": 0.752}], "run_times": ["search over shapes, conformers and spins, with the learned potential OrbMol-v2, 2 runs (8 to 9 atoms): 19 to 30 s each on 4 vCPUs (AMD EPYC).", "PBE0-D3(BJ) relaxations and vibrations, in the DFT code, 3 runs (1 to 9 atoms): 5 to 1,244 s each on 4 vCPUs (AMD EPYC, Intel Xeon).", "single points in four functionals, with PBE0's charges and bond orders, in the DFT code, 3 runs (1 to 9 atoms): 7 to 172 s each on 4 vCPUs (AMD EPYC, Intel Xeon).", "PBE0 single points without and with spin–orbit coupling, in the DFT code, 3 runs (2 to 9 atoms): 3 to 84 s each on 4 vCPUs (AMD EPYC).", "CCSD(T) in a triple-zeta basis, and MP2 in a quadruple-zeta one, in the DFT code, 2 runs (8 to 9 atoms): 68 to 221 s each on 16 vCPUs (AMD EPYC).", "CCSD(T) in a triple-zeta basis, and MP2 in a quadruple-zeta one, in the DFT code (1 atoms): 4 s on 4 vCPUs (AMD EPYC).", "PBE0-D3(BJ) single points of the two unrelaxed fragments, in the DFT code (8 atoms): 18 s on 4 vCPUs (AMD EPYC)."]}